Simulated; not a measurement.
{"formula": "KCr5S8", "space_group": "C2/m", "property": "magnetic ordering temperature, exchange couplings and magnons", "method": {"name": "r²SCAN fit to collinear orders' energies, with a classical Monte Carlo", "program": "The DFT code and UppASD 6.0.2", "known_error": "On insulators in our tests, it came within a quarter of the measured ordering temperature for 8 of 17, and was mostly too high."}, "notes": ["These values belong to the calculated collinear order, which may well not be the real one, and another order would have others.", "The couplings are from the energies of collinear orders, with the relaxed crystal held. 39 runs were made, in cells of up to 28 atoms. The k-meshes have 24 to 60 points.", "The Curie–Weiss temperature is much rougher than an ordering temperature, and can have the wrong sign where couplings compete.", "A coupling's neighbours are the number of such pairs that an atom of its first site has, on average.", "With the same couplings, quantum spins S would have mean-field and Curie–Weiss temperatures (S + 1)/S times as large as these classical ones.", "For Cr, Mn, Fe and Ni, r²SCAN's couplings are about 1.2 to 2.2 times too strong (judging by Alaei et al., arXiv:2504.15764). Classical spins order too low, which partly hides that in the temperature.", "An element's sites are numbered as they come in the structure.", "The remaining notes are on the crystal's structure and ground state.", "r²SCAN can choose the wrong magnetic order, or give one to a crystal that really has none."], "caution": "The crystal's structure or ground state is in some doubt; see the notes after the results.", "structure": {"cell": {"a": 17.772, "b": 3.489, "c": 8.675, "beta": 105.01}, "sites": [["K", "2a", 0, 0, 0], ["Cr", "2d", 0, 0.5, 0.5], ["Cr", "4i", 0.1571, 0, 0.4785], ["Cr", "4i", 0.2051, 0, 0.8327], ["S", "4i", 0.0746, 0, 0.6541], ["S", "4i", 0.2616, 0, 0.345], ["S", "4i", 0.3293, 0, 0.0141], ["S", "4i", 0.4145, 0, 0.675]], "relaxed_in": "r²SCAN", "starting_structure": "a measured one from the Crystallography Open Database"}, "values": {"neel_temperature_K": 110, "mean_field_temperature_K": 228, "curie_weiss_temperature_K": -16, "model_keeps_the_order": null, "magnon_bandwidth_meV": null, "mean_spins_with_what_they_induce_μB": {"Cr1": 3.0, "Cr2": 3.0, "Cr3": 3.0}, "chief_couplings": [{"pair": "Cr2–Cr3", "distance_Å": 2.97, "neighbours": 1, "spins": "opposed", "J_meV": -22.6}, {"pair": "Cr2–Cr3", "distance_Å": 4.44, "neighbours": 2, "spins": "parallel", "J_meV": 2.9}, {"pair": "Cr2–Cr3", "distance_Å": 4.58, "neighbours": 2, "spins": "opposed", "J_meV": 1.3}, {"pair": "Cr2–Cr3", "distance_Å": 5.88, "neighbours": 1, "spins": "parallel", "J_meV": 0.35}, {"pair": "Cr1–Cr2", "distance_Å": 3.34, "neighbours": 4, "spins": "opposed", "J_meV": -7.0}, {"pair": "Cr1–Cr2", "distance_Å": 6.98, "neighbours": 4, "spins": "parallel", "J_meV": -0.9}, {"pair": "Cr3–Cr3", "distance_Å": 3.41, "neighbours": 2, "spins": "parallel", "J_meV": 11.7}, {"pair": "Cr3–Cr3", "distance_Å": 3.49, "neighbours": 2, "spins": "parallel", "J_meV": 10.5}, {"pair": "Cr1–Cr1", "distance_Å": 3.49, "neighbours": 2, "spins": "parallel", "J_meV": -0.8}, {"pair": "Cr2–Cr2", "distance_Å": 3.49, "neighbours": 2, "spins": "parallel", "J_meV": 3.9}, {"pair": "Cr2–Cr2", "distance_Å": 3.67, "neighbours": 2, "spins": "opposed", "J_meV": 1.9}, {"pair": "Cr2–Cr2", "distance_Å": 6.68, "neighbours": 2, "spins": "parallel", "J_meV": -4.1}, {"pair": "Cr1–Cr3", "distance_Å": 4.38, "neighbours": 4, "spins": "parallel", "J_meV": 0.6}, {"pair": "Cr1–Cr3", "distance_Å": 6.61, "neighbours": 2, "spins": "opposed", "J_meV": -0.27}, {"pair": "Cr1–Cr3", "distance_Å": 6.73, "neighbours": 2, "spins": "parallel", "J_meV": 0.24}]}, "ground_state": {"method": "r²SCAN", "program": "dft", "energy_above_hull_meV_per_atom": 0, "magnetic_order": "antiferromagnetic"}, "notes_on_the_results": {"notes": ["They are fitted to E = −Σ J e·e over pairs of unit vectors, so a positive J favours parallel spins. There are 23 couplings, out to 7.5 Å, which take in those of longer bonds. Of the couplings, 8 are too small to tell from none, and taken as none. The fit has no separate term for 8 bonds within that reach. The fit misses the energies by 0.24 meV per spin, where those energies span 42 meV per spin.", "All of one atom's couplings add up to: Cr1 +26.0, Cr2 +34.2, Cr3 +72.2 meV. In such a sum each counts as positive where it favours this order. In the model, parallel spins lie 26 meV per spin above this order, with the structure held.", "Cooled in UppASD, the model ends in a spiral or canted state, 0.10 meV per spin below this order. That gain is 0.4% of the cooled state's energy. In that state the Cr1–Cr2 pairs at 3.34 Å that are opposed in this order have a mean cosine of −0.82, and the Cr2–Cr2 pairs at 6.68 Å that are parallel in this order have a mean cosine of +0.34. The gain is under twice what the fit misses its own energies by, so it doesn't show which state is really lower.", "In a classical Monte Carlo (UppASD) the cooled state orders at 110 K, against 228 K in mean field. That state isn't the collinear order that was calculated, but is nearly level with it and has no net moment either, so its temperatures are taken for the crystal's.", "The remaining notes are on the crystal's structure and ground state.", "Against the structure on which the magnetic orders were first compared, the lowest one's relaxation strains the crystal by up to 1.4% and shifts atoms by up to 0.09 Å.", "Without a U, the gap in r²SCAN of a compound with moments on an open d shell can be several times too narrow."]}, "run_times": {"this_property": ["r²SCAN single point, 33 runs (28 atoms, spin-polarised): from 7 s to 27 s (both of those: 24 k-points) on 16 vCPUs (AMD EPYC), summing to 7.5 min.", "r²SCAN single point, 6 runs (14 atoms, 60 k-points, spin-polarised): 19 to 31 s each on 4 vCPUs (AMD EPYC), summing to 2.3 min.", "UppASD, classical Heisenberg Monte Carlo temperature scan with the model's ground state (10 spins and 78 couplings per cell, supercells of some thousands of spins): 40 s on 16 vCPUs (AMD EPYC).", "Together these used 2.3 vCPU-hours."]}}